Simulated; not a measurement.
{"formula": "SrRuIrSn2", "space_group": "P4/nmm", "property": "orbital make-up of the electronic states", "method": {"name": "r²SCAN, with Löwdin's projections of the states", "program": "our DFT code", "known_error": "In our tests on 61 crystals, our DFT code and VASP agreed within 0.05 eV on a centre and 1 point on a share nine times in ten, but another choice of orbitals often changes a share by 10 to 60% of itself, and typically moves a centre by 0.1 eV, or by 0.3 for an early metal's d and 0.7 for a metal's p."}, "notes": ["Our DFT code projects the states on free atoms' orbitals, made orthogonal by Löwdin's method, and our own script averages over energy, so counts and shares are approximate.", "A shell's centre is the mean energy of the middle 80% of its filled states, over all its element's atoms, and its marks are the means around their 10% and 90% points. Its count includes its share of the bonds, so a formally empty shell has one too.", "Energies are from the Fermi level, and states are counted down to −12 eV, or −17 for Sn 5s and Sn 5p. A shell may have gaps between its marks, so its centre is a mean and needn't be a level. Weight in a distant band can pull a mark far out, and the centre too.", "Densities of states are of both spins, and are converged to about 5%, except beside narrow peaks and in dips. Those at the Fermi level are averaged over about 0.1 eV, so beside a steep edge they take in its tail.", "The rest of the states lies in shells that aren't named, such as most elements' outer s, or in no orbital, as between the atoms. Most metals' empty p shells aren't projected on, so their neighbours' counts and shares take in part of that weight.", "The empty d shell of Sr is projected on for the shares, and not for the counts.", "The d shell of Sr is wide enough to take in part of the neighbours' states, so its weight at the Fermi level can be too high.", "These states are calculated without spin–orbit coupling, which would split Ir 5d and Sn 5p."], "structure": {"origin_choice": 2, "cell": {"a": 4.612, "c": 10.537}, "sites": [["Sr", "2c", 0.25, 0.25, 0.2354], ["Ru", "2a", 0.75, 0.25, 0], ["Ir", "2c", 0.25, 0.25, 0.6265], ["Sn", "2b", 0.75, 0.25, 0.5], ["Sn", "2c", 0.25, 0.25, 0.8802]], "relaxed_in": "r²SCAN", "starting_structure": "a calculated one from the Open Quantum Materials Database"}, "values": {"filled_shells": {"Ru 4d": {"electrons_per_atom": 7.7, "centre_eV": -1.45, "lower_mark_eV": -3.3, "upper_mark_eV": -0.4}, "Ir 5d": {"electrons_per_atom": 8.3, "centre_eV": -2.44, "lower_mark_eV": -4.3, "upper_mark_eV": -1.1}, "Sn 5s": {"electrons_per_atom": 1.4, "centre_eV": -7.74, "lower_mark_eV": -9.5, "upper_mark_eV": -3.8}, "Sn 5p": {"electrons_per_atom": 2.7, "centre_eV": -3.1, "lower_mark_eV": -5.6, "upper_mark_eV": -0.9}}, "states_at_the_fermi_level_per_eV_per_atom": 0.63, "mean_states_per_eV_per_atom_in_ranges_from_the_fermi_level": {"−1.5 to 0 eV": 0.95, "−0.3 to 0 eV": 0.79, "0 to 0.3 eV": 0.54, "0 to 1.5 eV": 0.42}, "shares_at_the_fermi_level_percent": {"Ru 4d": 34, "Sn 5p": 25, "Ir 5d": 20, "Sr 4d": 10, "Sn 5s": 3, "the rest": 7}, "states_at_the_fermi_level_per_eV_per_atom_of_its_element": {"Sr 4d": 0.32, "Ru 4d": 1.08, "Ir 5d": 0.63, "Sn 5s": 0.052, "Sn 5p": 0.39}}, "ground_state": {"method": "r²SCAN", "program": "our DFT code", "energy_above_hull_meV_per_atom": 92, "magnetic_order": "none"}, "notes_on_the_results": {"notes": ["Within 1.5 eV of the Fermi level the density of states, per eV and atom and averaged over about 0.1 eV, is highest (1.41) at −0.75 eV. It stays above half of that from −1.13 to −0.08 eV. Within 1.5 eV of the Fermi level it is lowest (0.34) at +1.10 eV."]}, "run_times": {"this_property": ["Our DFT code, r²SCAN single point with density of states, 2 runs (10 atoms, 256 k-points, 1,372-point k-mesh for the density of states): 30 to 43 s each on 16 vCPUs (Intel Xeon).", "Of these, the runs added for the analysis of the shells (methods run: r²SCAN) used 11 vCPU-minutes.", "Of these, the runs added for the analysis of the Fermi level (methods run: r²SCAN) used 8.0 vCPU-minutes.", "A calculation may also rest on runs that weren't added for it."]}}